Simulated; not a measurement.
{"material": "amorphous Al₁O₀.₆N₀.₆ on monolayer MoTe₂", "family": "amorphous insulators on monolayer channels", "design": {"channel": "MoTe2", "host": "Al", "guest": "Al", "share": 0.5, "nitrogen": 0.5}, "what": "one periodic stack of amorphous Al₁O₀.₆N₀.₆ and monolayer MoTe₂, with two interfaces", "formula": "Al84Mo12H8N52O52Te24", "method": "A stack is periodic, with one perfect trigonal prismatic sheet of 12 formula units between the two faces of a film of the insulator. The film was melted and quenched alone by the learned potential PET-MAD, with every mass set to 25 u, and four hydrogens on each face, which extra anions balance (two H₂O in an oxide). Restraints kept it within 21 Å, the anions apart, and each hydrogen on an anion near its face. That potential, with D3's dispersion, laid the sheet on the film and set the stack's height. Then r²SCAN+rVV10 relaxed its atoms for up to about eight steps at Γ, and r²SCAN at one other k-point lined up the sheet and the film's middle by the potentials at their atoms. The insulator's edges are medians over 6 cells of the glass alone, which PET-MAD quenched and r²SCAN relaxed. They are from PBE0 with 1/ε∞ of exact exchange, in one snapshot of PET-MAD's zero-point and 300 K vibrations. The sheet is cut from the 2H crystal, as r²SCAN+rVV10 relaxes that. Its edges are the free sheet's in HSE06, each moved as spin–orbit coupling moves r²SCAN's. The code is our DFT code, but for the crystal, the spin–orbit shifts and the glass's ε∞, which are VASP's.", "check_against_measurements": {"summary": "This method failed its check, against 20 barriers for holes by photoemission on MoS₂ and WS₂ of one or more layers. A change of insulator was 1.31 eV off (root mean square), where 0.5 was allowed and predicting no change gives 1.28. The values were 1.0 eV off, and the worst, one each of TiO₂ and ZnO, 2.5 eV. Three changes of channel on silica were 0.95 eV off, against 0.57. Six conduction edges by internal photoemission were from 0.4 eV too low to 1.4 eV too high. These figures are from before hydrogen was tethered to the anions in the melt. The channel's gap, which the barrier for electrons subtracts, is unchecked, as are the density, the permittivity and the bonds.", "properties": {}}, "caveats": ["The barriers rest on the dipoles of the film's faces, which the potential and the assumed amount of hydrogen set, and the standard errors leave that out. The potential feels no long-range field, and nothing keeps a film unpolarised. So a stack's barriers are for the film's middle, between faces whose own can differ by 2 eV. An insulator that is grown on a sheet may meet it quite differently, and its screening of the sheet's gap isn't included.", "A stack has a gap if r²SCAN gives it over 0.3 eV at its one k-point. The others are averaged in, and the mean is unsound if they are the majority.", "By our own rule, a cell is partly crystallised if its cations' strongest Bragg peak is over half a perfect crystal's. Glassy ones have 0.15 to 0.4 of it, and some lie between.", "The hybrid's gaps of these glasses can miss those of real films by about 2 eV either way. Silica's is 9.9 eV against a measured 8.9 (Afanas'ev and Stesmans, 2000).", "The quick quench leaves defects in some films, such as molecules of water, or silicon with under four anions."], "this_stack": {"electron_barrier_ev": 0.679, "hole_barrier_ev": 2.642, "r2scan_gap_at_one_k_point_ev": 1.511}, "mean_of_all_stacks": {"electron_barrier_ev": 1.166, "hole_barrier_ev": 2.157, "percent_with_a_gap": 100.0}, "partly_crystallised": false, "strongest_bragg_peak_of_the_cations": 0.214, "closest_pair_across_without_hydrogen": {"atoms": "Te–N", "angstrom": 3.18}, "hydrogens_on_no_anion": 0, "oxygens_with_two_or_more_hydrogens": 0, "quench_ps": 14.4, "structure_from_learned_potential": {"lattice_angstrom": [[12.271, 0.0, 0.0], [-6.135, 10.627, 0.0], [0.0, 0.0, 26.904]], "sites_fractional": [["Mo", 0.1544, 0.6647, 0.0606], ["Te", 0.8222, 0.3328, 0.9927], ["Te", 0.8205, 0.3309, 0.1254], ["Mo", 0.3217, 0.001, 0.0591], ["Te", 0.9909, 0.6706, 0.9952], ["Te", 0.989, 0.6658, 0.1279], ["Mo", 0.1561, 0.1667, 0.0603], ["Te", 0.8229, 0.8327, 0.9942], ["Te", 0.8213, 0.833, 0.1277], ["Mo", 0.3214, 0.4988, 0.0603], ["Te", 0.9891, 0.1656, 0.9931], ["Te", 0.9893, 0.1662, 0.1267], ["Mo", 0.489, 0.8327, 0.0595], ["Te", 0.155, 0.4993, 0.9937], ["Te", 0.1543, 0.4976, 0.1272], ["Mo", 0.4889, 0.3325, 0.0594], ["Te", 0.1537, 0.9994, 0.9934], ["Te", 0.1575, 0.0018, 0.1279], ["Mo", 0.6553, 0.6658, 0.0604], ["Te", 0.3216, 0.3329, 0.9931], ["Te", 0.3231, 0.3329, 0.127], ["Mo", 0.8224, 0.9997, 0.06], ["Te", 0.4882, 0.6644, 0.9936], ["Te", 0.4878, 0.6655, 0.1269], ["Mo", 0.6542, 0.1653, 0.0588], ["Te", 0.3209, 0.8312, 0.9931], ["Te", 0.3197, 0.8335, 0.125], ["Mo", 0.8231, 0.5004, 0.0599], ["Te", 0.4881, 0.1661, 0.9919], ["Te", 0.4884, 0.1656, 0.1261], ["Mo", 0.9897, 0.8349, 0.0618], ["Te", 0.6568, 0.5001, 0.9926], ["Te", 0.6554, 0.4978, 0.1261], ["Mo", 0.9887, 0.332, 0.0597], ["Te", 0.6558, 0.9984, 0.9926], ["Te", 0.6561, 0.0008, 0.126], ["N", 0.8528, 0.8049, 0.6384], ["Al", 0.1575, 0.4262, 0.4179], ["Al", 0.7816, 0.672, 0.2821], ["Al", 0.5535, 0.8135, 0.6862], ["N", 0.852, 0.3363, 0.3446], ["Al", 0.7834, 0.9557, 0.7648], ["Al", 0.0092, 0.3612, 0.6149], ["N", 0.0661, 0.2604, 0.3816], ["Al", 0.4915, 0.2029, 0.7375], ["O", 0.3461, 0.0048, 0.3446], ["N", 0.307, 0.998, 0.6434], ["O", 0.2052, 0.8729, 0.2654], ["Al", 0.2933, 0.79, 0.2556], ["N", 0.1818, 0.7953, 0.404], ["N", 0.7816, 0.5022, 0.8038], ["Al", 0.157, 0.4041, 0.8056], ["Al", 0.9381, 0.8949, 0.696], ["Al", 0.6352, 0.7131, 0.8357], ["Al", 0.8227, 0.2023, 0.6979], ["O", 0.9249, 0.4492, 0.2427], ["Al", 0.7649, 0.394, 0.8557], ["O", 0.3883, 0.782, 0.8009], ["Al", 0.6119, 0.4389, 0.8003], ["Al", 0.5404, 0.362, 0.4499], ["O", 0.5651, 0.0145, 0.8563], ["Al", 0.1496, 0.0721, 0.5671], ["Al", 0.8868, 0.0551, 0.5416], ["Al", 0.539, 0.1185, 0.4313], ["N", 0.8168, 0.8219, 0.7457], ["Al", 0.3783, 0.9013, 0.6344], ["Al", 0.3059, 0.8608, 0.4536], ["O", 0.1564, 0.0936, 0.5036], ["Al", 0.1058, 0.8981, 0.4024], ["O", 0.7373, 0.0219, 0.5675], ["Al", 0.0338, 0.1542, 0.6536], ["N", 0.6142, 0.0372, 0.4693], ["Al", 0.7231, 0.8275, 0.3613], ["O", 0.0295, 0.8332, 0.3468], ["O", 0.596, 0.7918, 0.6246], ["O", 0.0454, 0.4371, 0.7721], ["O", 0.8822, 0.9083, 0.5265], ["N", 0.9113, 0.0919, 0.4711], ["Al", 0.5926, 0.8824, 0.5714], ["O", 0.3285, 0.644, 0.5418], ["N", 0.7907, 0.7375, 0.8565], ["Al", 0.938, 0.8938, 0.5849], ["O", 0.9344, 0.0038, 0.8051], ["Al", 0.3227, 0.8585, 0.3636], ["Al", 0.0055, 0.334, 0.3378], ["Al", 0.6801, 0.671, 0.7334], ["Al", 0.0181, 0.1519, 0.7777], ["N", 0.4609, 0.9175, 0.5713], ["O", 0.7419, 0.6391, 0.4777], ["Al", 0.0538, 0.7691, 0.2912], ["O", 0.5817, 0.1734, 0.3701], ["Al", 0.4041, 0.4016, 0.5051], ["N", 0.2144, 0.5035, 0.8611], ["N", 0.3136, 0.5236, 0.3829], ["N", 0.686, 0.1323, 0.6582], ["N", 0.3659, 0.2995, 0.4472], ["Al", 0.5648, 0.8632, 0.4547], ["Al", 0.4049, 0.6986, 0.3669], ["O", 0.6702, 0.8692, 0.812], ["N", 0.569, 0.7716, 0.3274], ["Al", 0.4441, 0.5445, 0.7505], ["N", 0.3864, 0.0425, 0.4678], ["Al", 0.219, 0.4796, 0.543], ["N", 0.4395, 0.8686, 0.6922], ["O", 0.9328, 0.7948, 0.2666], ["Al", 0.8697, 0.6544, 0.6635], ["O", 0.7635, 0.5212, 0.3051], ["Al", 0.2736, 0.1289, 0.4556], ["Al", 0.275, 0.2772, 0.7186], ["Al", 0.5089, 0.0459, 0.5226], ["N", 0.8789, 0.9661, 0.3544], ["N", 0.1414, 0.0729, 0.301], ["N", 0.3559, 0.4551, 0.5598], ["O", 0.9545, 0.2398, 0.6611], ["O", 0.0021, 0.0605, 0.7073], ["N", 0.5508, 0.1057, 0.7592], ["N", 0.6871, 0.5899, 0.675], ["Al", 0.5358, 0.8717, 0.8352], ["O", 0.625, 0.6322, 0.5676], ["Al", 0.2413, 0.9929, 0.706], ["Al", 0.0565, 0.6377, 0.38], ["Al", 0.98, 0.3652, 0.5165], ["Al", 0.3443, 0.6317, 0.833], ["N", 0.0047, 0.7749, 0.8079], ["N", 0.8774, 0.5641, 0.4056], ["O", 0.065, 0.4853, 0.6639], ["O", 0.2636, 0.9127, 0.7558], ["Al", 0.9241, 0.5561, 0.5617], ["N", 0.5394, 0.3837, 0.5199], ["O", 0.4196, 0.1365, 0.2668], ["N", 0.033, 0.6154, 0.3109], ["N", 0.3327, 0.1657, 0.7139], ["Al", 0.717, 0.1646, 0.3462], ["Al", 0.583, 0.0301, 0.7085], ["N", 0.0913, 0.901, 0.5725], ["Al", 0.4733, 0.6262, 0.5328], ["O", 0.6518, 0.7923, 0.4233], ["Al", 0.2704, 0.4417, 0.3165], ["N", 0.978, 0.6546, 0.6177], ["N", 0.2316, 0.7568, 0.6161], ["Al", 0.8848, 0.4115, 0.4112], ["O", 0.5398, 0.6827, 0.7159], ["N", 0.6237, 0.1955, 0.5525], ["O", 0.0573, 0.4935, 0.4021], ["N", 0.6134, 0.0523, 0.3004], ["N", 0.0712, 0.8595, 0.6946], ["Al", 0.7358, 0.553, 0.3688], ["O", 0.5642, 0.7957, 0.5163], ["N", 0.3522, 0.774, 0.3172], ["O", 0.8359, 0.3305, 0.7341], ["Al", 0.7252, 0.155, 0.5927], ["N", 0.603, 0.3688, 0.7375], ["Al", 0.6136, 0.6338, 0.4421], ["N", 0.5193, 0.3111, 0.6333], ["Al", 0.0958, 0.788, 0.7549], ["N", 0.7586, 0.4545, 0.5515], ["O", 0.3141, 0.533, 0.7782], ["O", 0.1584, 0.6843, 0.7375], ["N", 0.6598, 0.6619, 0.2435], ["O", 0.1937, 0.6543, 0.2245], ["N", 0.01, 0.8443, 0.4595], ["O", 0.7887, 0.12, 0.393], ["N", 0.0417, 0.4947, 0.5651], ["Al", 0.9077, 0.8472, 0.8065], ["Al", 0.4958, 0.1019, 0.3127], ["O", 0.1959, 0.2734, 0.6636], ["N", 0.4615, 0.8618, 0.2297], ["Al", 0.3069, 0.7699, 0.5562], ["Al", 0.0356, 0.5273, 0.7235], ["Al", 0.8843, 0.6406, 0.8431], ["N", 0.417, 0.8207, 0.4183], ["Al", 0.7226, 0.3196, 0.5055], ["O", 0.9706, 0.6525, 0.5096], ["O", 0.4978, 0.7134, 0.8616], ["Al", 0.8744, 0.4703, 0.3032], ["O", 0.7768, 0.2639, 0.8318], ["O", 0.4161, 0.4241, 0.7085], ["Al", 0.0968, 0.6048, 0.6205], ["O", 0.1324, 0.3498, 0.5865], ["Al", 0.1736, 0.1771, 0.3559], ["Al", 0.9032, 0.2901, 0.7918], ["Al", 0.0022, 0.9916, 0.4722], ["O", 0.8616, 0.1401, 0.7543], ["O", 0.2821, 0.1963, 0.5936], ["Al", 0.0853, 0.8151, 0.5154], ["Al", 0.6059, 0.1508, 0.823], ["O", 0.1785, 0.2751, 0.7671], ["Al", 0.3715, 0.1684, 0.6404], ["N", 0.1206, 0.4191, 0.2926], ["O", 0.8879, 0.2553, 0.5681], ["N", 0.8751, 0.5285, 0.8912], ["Al", 0.927, 0.1014, 0.3967], ["Al", 0.7875, 0.1373, 0.4585], ["Al", 0.5295, 0.884, 0.2961], ["O", 0.3099, 0.3281, 0.3449], ["N", 0.8534, 0.3174, 0.4704], ["Al", 0.6735, 0.5417, 0.5314], ["Al", 0.6831, 0.7024, 0.6259], ["N", 0.584, 0.4905, 0.4011], ["N", 0.0065, 0.0738, 0.5936], ["Al", 0.536, 0.6504, 0.2805], ["Al", 0.9876, 0.9401, 0.3158], ["Al", 0.5923, 0.3237, 0.5748], ["O", 0.9055, 0.565, 0.7114], ["O", 0.3876, 0.5346, 0.2757], ["Al", 0.2641, 0.3324, 0.6039], ["O", 0.671, 0.9445, 0.7188], ["N", 0.4661, 0.5553, 0.4729], ["Al", 0.7772, 0.4358, 0.7429], ["O", 0.626, 0.2828, 0.451], ["Al", 0.0969, 0.5377, 0.2645], ["O", 0.1314, 0.4114, 0.4858], ["N", 0.1467, 0.0641, 0.4087], ["O", 0.0135, 0.2582, 0.8231], ["O", 0.2258, 0.8027, 0.51], ["N", 0.5811, 0.2961, 0.8456], ["Al", 0.8937, 0.6738, 0.4581], ["Al", 0.1277, 0.8331, 0.6275], ["Al", 0.5584, 0.4244, 0.6818], ["Al", 0.3239, 0.8096, 0.7461], ["Al", 0.2668, 0.039, 0.2885], ["N", 0.5806, 0.5747, 0.7909], ["Al", 0.3984, 0.4275, 0.3986], ["O", 0.7532, 0.7, 0.3463], ["H", 0.6351, 0.6069, 0.2128], ["H", 0.8891, 0.3718, 0.2241], ["H", 0.4623, 0.7991, 0.2051], ["H", 0.5064, 0.9473, 0.2129], ["H", 0.8174, 0.7796, 0.8906], ["H", 0.9352, 0.536, 0.9181], ["H", 0.5194, 0.2712, 0.8744], ["H", 0.1627, 0.4896, 0.8919]]}, "structure_after_r2scan": {"lattice_angstrom": [[12.271, 0.0, 0.0], [-6.135, 10.627, 0.0], [0.0, 0.0, 26.904]], "sites_fractional": [["Mo", 0.0964, 0.6746, 0.0566], ["Te", 0.7611, 0.3377, 0.9878], ["Te", 0.7623, 0.338, 0.1219], ["Mo", 0.2644, 0.0057, 0.0555], ["Te", 0.9313, 0.678, 0.9902], ["Te", 0.9294, 0.6722, 0.124], ["Mo", 0.0975, 0.1751, 0.0556], ["Te", 0.7646, 0.8403, 0.9888], ["Te", 0.7618, 0.8405, 0.1236], ["Mo", 0.2647, 0.5035, 0.0556], ["Te", 0.9311, 0.1722, 0.9873], ["Te", 0.9306, 0.1731, 0.1227], ["Mo", 0.4276, 0.8365, 0.0558], ["Te", 0.0967, 0.506, 0.9905], ["Te", 0.0947, 0.5023, 0.1212], ["Mo", 0.4271, 0.3363, 0.0548], ["Te", 0.0955, 0.0055, 0.9898], ["Te", 0.0984, 0.0079, 0.1229], ["Mo", 0.5976, 0.6746, 0.0552], ["Te", 0.2627, 0.3386, 0.9875], ["Te", 0.2643, 0.3386, 0.1233], ["Mo", 0.7668, 0.007, 0.0551], ["Te", 0.4291, 0.6715, 0.9887], ["Te", 0.4299, 0.6701, 0.1221], ["Mo", 0.5946, 0.1743, 0.0547], ["Te", 0.2625, 0.8378, 0.9885], ["Te", 0.2635, 0.8401, 0.123], ["Mo", 0.7663, 0.5064, 0.0551], ["Te", 0.4278, 0.1711, 0.9875], ["Te", 0.4293, 0.1725, 0.1227], ["Mo", 0.9284, 0.8398, 0.0574], ["Te", 0.5977, 0.5061, 0.9886], ["Te", 0.5963, 0.5042, 0.1204], ["Mo", 0.9264, 0.335, 0.0546], ["Te", 0.5961, 0.0046, 0.9892], ["Te", 0.5986, 0.0086, 0.1199], ["N", 0.8645, 0.8025, 0.6393], ["Al", 0.1645, 0.4257, 0.4183], ["Al", 0.7907, 0.6705, 0.2813], ["Al", 0.5656, 0.8129, 0.6875], ["N", 0.8618, 0.3345, 0.345], ["Al", 0.7962, 0.9548, 0.7659], ["Al", 0.0191, 0.3604, 0.6158], ["N", 0.0735, 0.2586, 0.3824], ["Al", 0.5033, 0.2027, 0.7402], ["O", 0.3555, 0.0036, 0.3456], ["N", 0.3175, 0.9975, 0.6445], ["O", 0.2145, 0.8712, 0.2666], ["Al", 0.3017, 0.7878, 0.2554], ["N", 0.1916, 0.7938, 0.4046], ["N", 0.7953, 0.5023, 0.8051], ["Al", 0.1689, 0.4044, 0.8074], ["Al", 0.9508, 0.8936, 0.6968], ["Al", 0.6485, 0.7121, 0.8376], ["Al", 0.8345, 0.201, 0.699], ["O", 0.9347, 0.4484, 0.2427], ["Al", 0.7804, 0.3939, 0.8572], ["O", 0.4008, 0.7811, 0.8024], ["Al", 0.6255, 0.439, 0.8024], ["Al", 0.5516, 0.3626, 0.4509], ["O", 0.5779, 0.0129, 0.8574], ["Al", 0.1603, 0.0706, 0.5681], ["Al", 0.8967, 0.0498, 0.5418], ["Al", 0.5485, 0.1185, 0.4319], ["N", 0.8295, 0.8213, 0.7465], ["Al", 0.3895, 0.9011, 0.6355], ["Al", 0.3163, 0.8591, 0.4539], ["O", 0.1679, 0.092, 0.5047], ["Al", 0.1158, 0.8965, 0.4027], ["O", 0.7484, 0.0214, 0.5675], ["Al", 0.0449, 0.1533, 0.6543], ["N", 0.6229, 0.0356, 0.4698], ["Al", 0.7318, 0.8258, 0.3615], ["O", 0.0393, 0.8314, 0.3473], ["O", 0.6083, 0.7923, 0.6257], ["O", 0.0581, 0.4357, 0.7727], ["O", 0.8932, 0.9051, 0.5272], ["N", 0.9208, 0.0893, 0.4717], ["Al", 0.6035, 0.8809, 0.572], ["O", 0.3385, 0.6427, 0.5427], ["N", 0.8045, 0.7353, 0.8575], ["Al", 0.9491, 0.8919, 0.5857], ["O", 0.9484, 0.0033, 0.8061], ["Al", 0.3311, 0.8566, 0.3636], ["Al", 0.0122, 0.3261, 0.3364], ["Al", 0.6928, 0.6696, 0.7346], ["Al", 0.0307, 0.1524, 0.7801], ["N", 0.4716, 0.9163, 0.5722], ["O", 0.7523, 0.6372, 0.4786], ["Al", 0.0623, 0.7664, 0.2912], ["O", 0.5917, 0.1739, 0.3708], ["Al", 0.4129, 0.3985, 0.5062], ["N", 0.2265, 0.503, 0.863], ["N", 0.3208, 0.5227, 0.3838], ["N", 0.6967, 0.1307, 0.6594], ["N", 0.377, 0.2985, 0.4482], ["Al", 0.5734, 0.8612, 0.4552], ["Al", 0.4139, 0.6973, 0.3672], ["O", 0.6839, 0.8682, 0.8132], ["N", 0.5773, 0.7698, 0.3283], ["Al", 0.4564, 0.5442, 0.7523], ["N", 0.3955, 0.0407, 0.4682], ["Al", 0.2274, 0.4786, 0.544], ["N", 0.4507, 0.8673, 0.6933], ["O", 0.9422, 0.7941, 0.2671], ["Al", 0.8795, 0.6509, 0.6641], ["O", 0.7742, 0.5208, 0.3053], ["Al", 0.2844, 0.1278, 0.4564], ["Al", 0.2865, 0.2772, 0.7196], ["Al", 0.5187, 0.0446, 0.5233], ["N", 0.8886, 0.964, 0.3554], ["N", 0.151, 0.0718, 0.3024], ["N", 0.3653, 0.4543, 0.5603], ["O", 0.9653, 0.2384, 0.6615], ["O", 0.015, 0.0588, 0.7073], ["N", 0.5631, 0.1052, 0.7607], ["N", 0.6988, 0.5887, 0.6758], ["Al", 0.5492, 0.8703, 0.8366], ["O", 0.6357, 0.6308, 0.5685], ["Al", 0.2531, 0.9925, 0.7074], ["Al", 0.066, 0.6365, 0.3805], ["Al", 0.9901, 0.3642, 0.5175], ["Al", 0.3565, 0.6313, 0.8349], ["N", 0.0183, 0.7755, 0.8084], ["N", 0.8867, 0.563, 0.4058], ["O", 0.0759, 0.4843, 0.6644], ["O", 0.2757, 0.9119, 0.7569], ["Al", 0.9359, 0.5556, 0.5626], ["N", 0.5498, 0.3829, 0.5211], ["O", 0.4282, 0.1345, 0.2677], ["N", 0.0431, 0.6128, 0.3114], ["N", 0.345, 0.1655, 0.7152], ["Al", 0.7257, 0.1628, 0.3473], ["Al", 0.594, 0.029, 0.7099], ["N", 0.1026, 0.8997, 0.5733], ["Al", 0.4818, 0.6238, 0.5329], ["O", 0.661, 0.7903, 0.4239], ["Al", 0.2794, 0.4397, 0.3178], ["N", 0.9897, 0.6544, 0.6183], ["N", 0.2432, 0.7566, 0.6171], ["Al", 0.895, 0.4103, 0.4117], ["O", 0.5519, 0.6818, 0.717], ["N", 0.6331, 0.1939, 0.5535], ["O", 0.0667, 0.4959, 0.4049], ["N", 0.6213, 0.0493, 0.3021], ["N", 0.0844, 0.8592, 0.6954], ["Al", 0.7448, 0.5523, 0.3686], ["O", 0.5737, 0.7938, 0.5168], ["N", 0.3608, 0.7721, 0.3174], ["O", 0.8482, 0.3294, 0.7351], ["Al", 0.7354, 0.1541, 0.5938], ["N", 0.6152, 0.3685, 0.739], ["Al", 0.6246, 0.6326, 0.4428], ["N", 0.531, 0.31, 0.6348], ["Al", 0.1086, 0.787, 0.7555], ["N", 0.7699, 0.4532, 0.5526], ["O", 0.3261, 0.533, 0.7798], ["O", 0.1709, 0.6831, 0.738], ["N", 0.6678, 0.6602, 0.2438], ["O", 0.2032, 0.652, 0.2248], ["N", 0.0205, 0.8429, 0.4601], ["O", 0.7969, 0.1175, 0.394], ["N", 0.0554, 0.4956, 0.5654], ["Al", 0.9203, 0.8463, 0.8075], ["Al", 0.5048, 0.1006, 0.3135], ["O", 0.2076, 0.2731, 0.6643], ["N", 0.4699, 0.8586, 0.2297], ["Al", 0.3173, 0.7689, 0.5571], ["Al", 0.0474, 0.5259, 0.7245], ["Al", 0.9007, 0.6408, 0.8441], ["N", 0.4264, 0.8191, 0.4185], ["Al", 0.733, 0.3183, 0.5067], ["O", 0.9815, 0.6512, 0.5102], ["O", 0.5107, 0.7124, 0.8628], ["Al", 0.8838, 0.4684, 0.3029], ["O", 0.7894, 0.2624, 0.8327], ["O", 0.4279, 0.4239, 0.71], ["Al", 0.1084, 0.6044, 0.6214], ["O", 0.1414, 0.3476, 0.5872], ["Al", 0.1838, 0.1755, 0.3569], ["Al", 0.9156, 0.2896, 0.7929], ["Al", 0.0159, 0.9921, 0.4718], ["O", 0.8752, 0.1394, 0.7551], ["O", 0.2931, 0.1951, 0.5945], ["Al", 0.0962, 0.8141, 0.516], ["Al", 0.6185, 0.1501, 0.8251], ["O", 0.1904, 0.2741, 0.7685], ["Al", 0.3829, 0.1681, 0.642], ["N", 0.1293, 0.4155, 0.2929], ["O", 0.8958, 0.2588, 0.5695], ["N", 0.9, 0.5282, 0.8899], ["Al", 0.9353, 0.0991, 0.3975], ["Al", 0.7965, 0.135, 0.4597], ["Al", 0.5374, 0.8813, 0.2961], ["O", 0.3185, 0.3275, 0.3473], ["N", 0.8634, 0.3153, 0.4711], ["Al", 0.6843, 0.5403, 0.5327], ["Al", 0.6939, 0.7011, 0.6269], ["N", 0.5939, 0.4898, 0.4018], ["N", 0.0167, 0.0718, 0.594], ["Al", 0.5449, 0.6479, 0.2814], ["Al", 0.9968, 0.9377, 0.316], ["Al", 0.6023, 0.3227, 0.5759], ["O", 0.9167, 0.5626, 0.712], ["O", 0.3964, 0.5333, 0.2774], ["Al", 0.274, 0.3308, 0.6044], ["O", 0.6826, 0.9438, 0.7205], ["N", 0.4752, 0.552, 0.4728], ["Al", 0.789, 0.4345, 0.7444], ["O", 0.6358, 0.2821, 0.4523], ["Al", 0.1062, 0.5345, 0.264], ["O", 0.1409, 0.4103, 0.4864], ["N", 0.1552, 0.0625, 0.4102], ["O", 0.0255, 0.2583, 0.8249], ["O", 0.2364, 0.8008, 0.5105], ["N", 0.5948, 0.2962, 0.847], ["Al", 0.9041, 0.6722, 0.4587], ["Al", 0.1395, 0.833, 0.6288], ["Al", 0.5696, 0.4233, 0.6833], ["Al", 0.3365, 0.8091, 0.7477], ["Al", 0.2756, 0.037, 0.2889], ["N", 0.594, 0.5744, 0.792], ["Al", 0.408, 0.4298, 0.4012], ["O", 0.7611, 0.6983, 0.3458], ["H", 0.6431, 0.611, 0.2116], ["H", 0.8954, 0.3777, 0.2204], ["H", 0.4656, 0.7919, 0.2058], ["H", 0.5175, 0.9425, 0.2118], ["H", 0.831, 0.7785, 0.8914], ["H", 0.9615, 0.5376, 0.9167], ["H", 0.533, 0.2717, 0.8759], ["H", 0.1775, 0.4897, 0.8946]]}, "definitions": "The barrier for holes is the channel's valence edge less the insulator's, and that for electrons is the insulator's conduction edge less the channel's. By our own rule, the glass's valence edge passes over one filled level for every 20 anions, which in oxides usually puts it 0.2 to 0.7 eV under the highest, and with nitrogen can put it further. Its conduction edge passes over up to as many empty levels that are spread over fewer than ten atoms.", "run_times": ["r²SCAN and HSE06 on the channel in our DFT code, 2 runs (3 to 12 atoms): 17 to 235 s each on 16 vCPUs (AMD EPYC, Intel Xeon).", "melt, quench and vibrations of the glass with PET-MAD, 6 runs (132 atoms): 2,852 to 2,933 s each on 4 vCPUs (AMD EPYC).", "r²SCAN relaxation of the glass in our DFT code, 6 runs (132 atoms): 133 to 817 s each on 16 vCPUs (AMD EPYC, Intel Xeon).", "levels of the glass in our DFT code, once with HSE06 and twice with dielectric-dependent PBE0, 6 runs (132 atoms): 118 to 254 s each on 16 vCPUs (AMD EPYC, Intel Xeon).", "melt and quench of the film with PET-MAD, 16 runs (196 atoms): 1,277 to 6,641 s each on 4 vCPUs (AMD EPYC, Intel Xeon).", "relaxation of the sheet on the film with PET-MAD and D3, 16 runs (232 atoms): 444 to 1,303 s each on 4 vCPUs (AMD EPYC).", "r²SCAN+rVV10 relaxation of the stack in our DFT code, 16 runs (232 atoms): 84 to 193 s each on 16 vCPUs (AMD EPYC, Intel Xeon)."]}